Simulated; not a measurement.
{"formula": "GdSeS", "space_group": "P2_1/c", "property": "relaxed structure and formation energy", "method": {"name": "r²SCAN", "program": "dft", "known_error": "On compounds other than oxides and halides in our tests, it missed measured formation enthalpies by 0.06 eV per atom and volumes by 1.6% on average. Its competing phases and elements may have used any of our builds. Put on one zero, their energies agreed within 0.13 meV per atom in nine of ten, but about one magnetic run in fifty ended in another state."}, "notes": ["A learned potential took the relaxation's first steps, and DFT finished it. No distortion of lower symmetry was looked for, except any that an order of spins or orbitals brings, so the crystal may be unstable against one.", "The hull is built from a list of measured and predicted phases of these elements, in the same method. Most of those were relaxed by a learned potential and then loosely by DFT, which in a few left the potential's cell as it was.", "Our list of phases has no other structure of this formula, so none was compared.", "r²SCAN can choose the wrong magnetic order in a metal."], "caution": "Some of these results are doubtful; see the notes after them.", "values": {"formation_energy_eV_per_atom": -1.898, "energy_above_hull_meV_per_atom": 20, "cohesive_energy_eV_per_atom": 5.07, "band_gap_eV": 0.0, "states_at_fermi_level_per_eV_per_atom": 0.05, "unenhanced_sommerfeld_coefficient_mJ_per_K2_per_mol_of_atoms": 0.11, "density_g_per_cm3": 6.71, "volume_Å3_per_atom": 22.13, "magnetic_order": "antiferromagnetic", "kind_of_order_is_decided_in_this_method": false, "net_moment_μB_per_formula_unit": 0.0, "dimensions_of_bonding": 3, "is_polar": false, "nearest_neighbours_Å": {"Se–Se": 2.48, "Gd–S": 2.8}, "neighbours": {"Gd": "5 S at 2.80 to 3.08 Å and 4 Se at 2.98 to 3.13 Å", "Se": "3 Se (1 at 2.48 and 2 at 2.92 Å) and 4 Gd at 2.98 to 3.13 Å", "S": "5 Gd at 2.80 to 3.08 Å"}, "lowest_mixture_of_other_formulas": [{"formula": "Gd4Se3S4", "space_group": "C2/m", "share_of_atoms": 0.917, "formation_energy_eV_per_atom": -2.092, "structure_is_by_analogy": true}, {"formula": "Se", "share_of_atoms": 0.083}], "energy_above_that_mixture_meV_per_atom": 20}, "structure": {"cell": {"a": 8.098, "b": 4.026, "c": 8.146, "beta": 90.15}, "sites": [["Gd", "4e", 0.2144, 0.2182, 0.3728], ["Se", "4e", 0.4977, 0.6901, 0.3801], ["S", "4e", 0.1315, 0.7401, 0.1258]], "relaxed_in": "r²SCAN", "before_relaxation": {"source": "a calculated one from the Open Quantum Materials Database", "space_group": "P2_1/c", "cell": {"a": 8.146, "b": 4.003, "c": 8.093, "beta": 90.08}, "sites": [["Gd", "4e", 0.2128, 0.2252, 0.3738], ["Se", "4e", 0.4987, 0.7012, 0.3783], ["S", "4e", 0.1317, 0.7437, 0.1253]]}}, "notes_on_the_results": {"notes": ["The states at the Fermi level are averaged over about 0.1 eV. Its bands overlap so little that this average may be what gives it most of them, so they and the Sommerfeld coefficient are only rough.", "Through its 4 Se and 5 S, Gd shares faces with 4 Gd, edges with 8 Gd, and corners with 4 Gd.", "The formation energy is relative to ferromagnetic hcp Gd, trigonal Se and orthorhombic S₈.", "The relaxed crystal is itself among the listed phases, one built by analogy with a form of LaSeS.", "The magnetic order is undecided, since the lowest states are too close to rank with confidence.", "It has no gap, as the valence and conduction bands overlap, by at least 0.16 eV.", "Its bands, in r²SCAN, touch or overlap only slightly, and that functional can close a real gap."]}, "run_times": {"relaxation_and_ground_state": ["The learned potential PET-OMat, first guess at the structure, which DFT may not use (12 atoms): 13 s on 4 vCPUs (Intel Xeon).", "r²SCAN single point (12 atoms, 40 k-points, spin-polarised): 10 s on 4 vCPUs (AMD EPYC).", "r²SCAN single point, 18 runs (spin-polarised): from 18 s (24 atoms, 80 k-points, light settings) to 1.9 min (12 atoms, 324 k-points) on 16 vCPUs (Intel Xeon), summing to 12 min.", "r²SCAN relaxation, 3 runs (12 atoms, spin-polarised): from 72 s (168 k-points, 8 steps) to 5.7 min (324 k-points, 6 steps) on 16 vCPUs (Intel Xeon), summing to 11 min.", "r²SCAN single point with band energies, 3 runs (12 atoms, 324 k-points, spin-polarised): from 67 s (bands at 37 k-points) to 2.4 min (bands at 242 k-points) on 16 vCPUs (Intel Xeon), summing to 4.7 min.", "Together these used 7.4 vCPU-hours."]}}